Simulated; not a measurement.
{"formula": "Ac2MgFeO6", "space_group": "C2/m", "property": "Bader charges", "method": {"name": "r²SCAN+U (U = 2.5 eV on Fe), with Bader's analysis of the density", "program": "our DFT code", "known_error": "In our tests on over 100 crystals, our DFT code's and VASP's mean charges of an element differed by 0.01 e in the median, and by about 0.3 e at most, in perchlorates, where our DFT code's match a calculation with all the electrons."}, "notes": ["Sites are numbered by element in the order of the structure's list, and are given only where an element's atoms differ by 0.05 e or more.", "A Bader charge is not an oxidation state: in a salt it's usually smaller, and in an alloy it also counts how the atoms share the space.", "Our own script averages the atoms' charges, and gives any maximum of the density on a bond between two like atoms of a non-metal or metalloid to those atoms.", "The values leave out spin–orbit coupling.", "The remaining notes are on the crystal's structure and ground state.", "In our tests on oxides, the gap in r²SCAN with a U missed measured ones by 0.5 eV on average, and was about as often too wide as too narrow.", "r²SCAN+U can choose the wrong magnetic order, or give one to a crystal that really has none."], "caution": "The crystal's structure or ground state is in some doubt; see the notes after the results.", "structure": {"cell": {"a": 9.8, "b": 5.512, "c": 5.56, "beta": 123.83}, "sites": [["Mg", "2a", 0, 0, 0], ["Fe", "2d", 0, 0.5, 0.5], ["Ac", "4i", 0.249, 0, 0.7484], ["O", "4i", 0.2464, 0, 0.2026], ["O", "8j", 0.0225, 0.2607, 0.2853]], "relaxed_in": "r²SCAN+U (U = 2.5 eV on Fe)", "starting_structure": "a calculated one from the Alexandria database"}, "values": {"mean_charges_e": {"Mg": 1.75, "Fe": 1.95, "Ac": 2.28, "O": -1.38}, "charges_of_unlike_sites_e": {"O1": -1.45, "O2": -1.34}, "mean_basin_volumes_Å3": {"Mg": 4.3, "Fe": 6.6, "Ac": 19.9, "O": 12.3}}, "ground_state": {"method": "r²SCAN+U", "program": "our DFT code", "energy_above_hull_meV_per_atom": 0, "magnetic_order": "ferromagnetic", "kind_of_order_is_decided_in_this_method": false}, "notes_on_the_results": {"notes": ["The remaining notes are on the crystal's structure and ground state.", "The magnetic order is undecided, since the lowest states are too close to rank with confidence."]}, "run_times": {"this_property": ["Our DFT code, r²SCAN+U single point with Bader charges (10 atoms, 300 k-points, spin-polarised): 26 s on 16 vCPUs (Intel Xeon)."]}}